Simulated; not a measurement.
{"formula": "Ca2CoWO6", "space_group": "P2_1/c", "property": "magnetic ground state among collinear orders", "method": {"name": "r²SCAN+U (U = 2.3 eV on Co and 3 eV on W)", "program": "dft", "known_error": "On oxides and halides with a U in our tests, it told rightly whether a magnet has a net moment or is an antiferromagnet in 158 of 184, missed measured ordered moments by 0.3 μB on average, and gave an order to 10 of 11 that really have none."}, "notes": ["The moments are spins alone, and a site's is that within a sphere whose radius is about 0.4 of its atom's shortest bond.", "The values with spin–orbit coupling rest on a further run, with no atom moved and the spins started along c. All the others leave it out.", "In our tests on oxides, the gap in r²SCAN with a U missed measured ones by 0.5 eV on average, and was about as often too wide as too narrow."], "caution": "Some of these results are doubtful; see the notes after them.", "values": {"magnetic_order": "antiferromagnetic", "kind_of_order_is_decided_in_this_method": true, "net_moment_μB_per_formula_unit": 0.0, "site_moments_μB": {"Co": [2.62, -2.62]}, "with_spin_orbit": {"sizes_of_spin_moments_μB": {"Co": 2.61}}, "without_it_on_the_same_k_points": {"sizes_of_spin_moments_μB": {"Co": 2.62}}, "list_of_orders": [{"order": "the ground state's order (spins opposed in all of the Co–Co pairs at 5.41 Å, all at 5.46 Å, none at 5.49 Å and none at 5.59 Å)", "energy_meV_per_magnetic_atom": -7.5}, {"order": "spins opposed in all of the Co–Co pairs at 5.41 Å, none at 5.46 Å, all at 5.49 Å and none at 5.59 Å", "energy_meV_per_magnetic_atom": -7.1}, {"order": "spins opposed in all of the Co–Co pairs at 5.41 Å, half at 5.46 Å, half at 5.49 Å and none at 5.59 Å", "energy_meV_per_magnetic_atom": -5.1}, {"order": "spins opposed in none of the Co–Co pairs at 5.41 Å, half at 5.46 Å, half at 5.49 Å and all at 5.59 Å", "energy_meV_per_magnetic_atom": -4.4}, {"order": "parallel spins", "energy_meV_per_magnetic_atom": 0}]}, "structure": {"cell": {"a": 5.405, "b": 5.59, "c": 9.392, "beta": 124.8}, "sites": [["Ca", "4e", 0.2336, 0.0555, 0.7474], ["Co", "2a", 0, 0, 0], ["W", "2d", 0.5, 0, 0.5], ["O", "4e", 0.1677, 0.1923, 0.4549], ["O", "4e", 0.2596, 0.7172, 0.4469], ["O", "4e", 0.3555, 0.0317, 0.2608]], "relaxed_in": "r²SCAN+U (U = 2.3 eV on Co and 3 eV on W)", "starting_structure": "a measured one from the Crystallography Open Database"}, "ground_state": {"method": "r²SCAN+U", "program": "dft", "energy_above_hull_meV_per_atom": 0}, "notes_on_the_results": {"notes": ["By their coarse meshes of k-points, the list's energies can be several meV off.", "Spins are opposed in all of the Co–Co pairs at 5.41 Å and in all at 5.46 Å. The spins form alternating (1 0 −2) layers, 4.4 Å apart.", "This is the lowest state found from nine collinear starts. The list's distances and energies, per Co, are from rougher runs with fewer k-points, on the structure relaxed from parallel spins. With the full k-points, and relaxed only where that promised a gain, this state lies 7.4 meV per Co below parallel spins. The list leaves out further states, from −2.5 up.", "The electrons with a U may settle in several states, and this is the lowest that a search found in this cell."]}}